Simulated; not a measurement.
{"material": "amorphous Zr₂Al₂O₇", "defect": "Ti in place of Zr", "method": "These results are calculated by density functional theory, in the hybrid HSE06 unless a key names another functional. The film is modelled by 6 periodic cells, with no surface, which were chosen from 8 for a low energy and a wide gap. First the learned potential PET-MAD-S 1.6 quenched them from the melt at about 60 K/ps, with springs to keep hot anions from pairing. r²SCAN then aged each by keeping whichever of over 100 local disturbances lowered it, and r²SCAN+rVV10 relaxed it to zero stress. Plain r²SCAN then relaxed its atoms once more. Each site is a random Zr atom of a cell. The film only relaxes about the defect, and isn't melted or annealed with it, so an impurity that was there during growth may be bonded otherwise. Our plane-wave PAW DFT code relaxed each charge at fixed volume and spin, first in r²SCAN (500 eV) from distorted starts and from the neighbouring charges' structures, and then in HSE06 (450 eV) from the best of those, at Γ. Spin–orbit coupling and zero-point motion are left out. Charged cells have Kumagai and Oba's correction, and vertical levels that of Gake et al., both in our own code, with the film's dielectric constants from perturbation theory in r²SCAN, at Γ in one to three of its cells.", "known_error": "In our tests, mostly on vacancies, H and main-group guests in oxides and nitrides, a site's thermodynamic level in HSE06 moved by 0.05 eV in VASP at the same structures (root mean square), by 0.2 in a cell four times as large, and by 0.2 with 60% more starts, which moved a mean of six sites by 0.1. Most hardly moved, and a few by 1 eV or more. Those starts moved HSE06's vertical levels by 0.4 eV, and formation energies in both HSE06 and r²SCAN by 0.2, apart from two sites in Si₃N₄. Where we compared them, HSE06's gaps of such cells lay from about 1.5 eV under measured ones (SiO₂ and AlN) to about 1 over (Nb₂O₅), so whether a level near an edge is in a real film's gap isn't settled.", "check_against_measurements": "In HSE06, eleven vertical levels in amorphous oxides were 0.9 eV from measured absorption, photoemission and detrapping energies (root mean square), which misses our bar of 0.6, though an absorption also has the attraction that these leave out. The error in a change was 1.2 eV, against 2.1 for predicting none. HSE06's thermodynamic levels in two silicate glasses failed against redox potentials in melts: under 80% of pairs were in order, and changes were worse than predicting none. A melt compensates each charge and these cells don't, and the errors follow the defect's charge, by about 1 eV for each unit.", "definitions": "A level is the Fermi level at which two relaxed charges are equal in energy, whatever barrier lies between them. A vertical level keeps the atoms of its first charge, and has no attraction between electron and hole. Each method's edges are its own highest filled and lowest empty levels of the same cell with nothing added. They can be tail states, and they and the film's own traps can lie on the miscoordinated atoms that a fast quench leaves. U is the level at which a charge gains an electron less that at which it loses one. It is given only at sites where every carrier is on or beside the defect, and the spin on the Ti changes in both steps with no bond between anions made or broken, so its mean needn't be the difference of the mean levels. A carrier counts as spread if under about half of it lies in a sphere of 15 atoms' volume. So small a cell can't hold a shallow, hydrogen-like state. A state with no unpaired electron is spin-restricted. Each method has its own state of each charge, which is the lowest that it found, except that one with a spread carrier has to be 0.7 eV lower to count, and one with a carrier trapped elsewhere 0.5 eV. Charges that weren't tried can be lower, as the film itself can trap further carriers. A bond is any contact within 0.45 Å of the covalent radii's sum that no third atom bridges at over 80°. Formation energies have the Fermi level at the method's own valence edge, and exchange atoms with ω-Ti and ω-Zr. They leave out what the glass itself gained, where undoing the defect shows a gain. If the Ti held all the change, its formal valence would be the charge plus 4.", "charges_tried": ["+1", "0", "−1", "−2"], "sites": 6, "levels": [{"charges": "+1/0", "above_valence_edge_in_hse06_ev": {"mean": 0.81, "standard_deviation": 0.16, "sites": 6}, "below_conduction_edge_in_hse06_ev": {"mean": 4.47, "standard_deviation": 0.34, "sites": 6}, "above_valence_edge_by_site_in_hse06_ev": [0.8, 0.79, 1.1, 0.65, 0.83, 0.67], "above_valence_edge_where_all_carriers_are_on_or_beside_the_defect_in_hse06_ev": {"mean": 0.75, "standard_deviation": 0.07, "sites": 3}, "above_valence_edge_in_r2scan_ev": {"mean": 0.09, "standard_deviation": 0.16, "sites": 6}, "notes_on_hse06": ["At 3 of the 6 sites the spin changes on the atoms beside the Ti, and hardly on the Ti itself.", "At 3 of the 6 sites a carrier lies mainly on the film's atoms beyond the defect's first neighbours at charge +1, in a trap that the film has anyway or that the defect made."]}, {"charges": "0/−1", "above_valence_edge_in_hse06_ev": {"mean": 3.57, "standard_deviation": 0.36, "sites": 6}, "below_conduction_edge_in_hse06_ev": {"mean": 1.71, "standard_deviation": 0.37, "sites": 6}, "above_valence_edge_by_site_in_hse06_ev": [3.54, 3.41, 3.98, 3.45, 3.06, 3.97], "above_valence_edge_in_r2scan_ev": {"mean": 3.11, "standard_deviation": 0.35, "sites": 6}}, {"charges": "−1/−2", "above_valence_edge_in_hse06_ev": {"mean": 4.87, "standard_deviation": 0.2, "sites": 6}, "below_conduction_edge_in_hse06_ev": {"mean": 0.4, "standard_deviation": 0.18, "sites": 6}, "above_valence_edge_by_site_in_hse06_ev": [5.23, 4.9, 4.87, 4.65, 4.77, 4.82], "above_valence_edge_where_all_carriers_are_on_or_beside_the_defect_in_hse06_ev": {"mean": 4.97, "standard_deviation": 0.24, "sites": 3}, "above_valence_edge_in_r2scan_ev": {"mean": 4.08, "standard_deviation": 0.25, "sites": 6}, "notes_on_hse06": ["At 3 of the 6 sites a carrier lies mainly on the film's atoms beyond the defect's first neighbours at charge −2, in a trap that the film has anyway or that the defect made."]}], "vertical_levels": [{"from_charge": "+1", "to_charge": "0", "above_valence_edge_in_hse06_ev": {"mean": 2.75, "standard_deviation": 0.34, "sites": 3}, "below_conduction_edge_in_hse06_ev": {"mean": 2.72, "standard_deviation": 0.36, "sites": 3}, "above_valence_edge_by_site_in_hse06_ev": [2.62, 3.13, null, null, null, 2.5], "notes_on_hse06": ["At 3 of the 6 sites there is no value, as a carrier lay away from the defect, the orbital nearest the gap wasn't the defect's, the changed state wasn't found on it, or a calculation failed. The mean leaves such sites out."]}, {"from_charge": "0", "to_charge": "−1", "above_valence_edge_in_hse06_ev": {"mean": 4.74, "standard_deviation": 0.36, "sites": 6}, "below_conduction_edge_in_hse06_ev": {"mean": 0.53, "standard_deviation": 0.38, "sites": 6}, "above_valence_edge_by_site_in_hse06_ev": [4.77, 4.47, 5.17, 4.63, 4.28, 5.13], "notes_on_hse06": ["At 1 of the 6 sites it lies within the conduction band."]}, {"from_charge": "−1", "to_charge": "0", "above_valence_edge_in_hse06_ev": {"mean": 2.41, "standard_deviation": 0.34, "sites": 6}, "below_conduction_edge_in_hse06_ev": {"mean": 2.86, "standard_deviation": 0.34, "sites": 6}, "above_valence_edge_by_site_in_hse06_ev": [2.35, 2.37, 2.75, 2.3, 1.88, 2.82]}, {"from_charge": "−2", "to_charge": "−1", "above_valence_edge_in_hse06_ev": {"mean": 3.9, "standard_deviation": 0.22, "sites": 3}, "below_conduction_edge_in_hse06_ev": {"mean": 1.42, "standard_deviation": 0.19, "sites": 3}, "above_valence_edge_by_site_in_hse06_ev": [4.15, 3.82, null, null, 3.73, null], "notes_on_hse06": ["At 3 of the 6 sites there is no value, as a carrier lay away from the defect, the orbital nearest the gap wasn't the defect's, the changed state wasn't found on it, or a calculation failed. The mean leaves such sites out."]}], "u_by_charge_in_hse06_ev": {"−1": {"mean": 1.63, "standard_deviation": 0.12, "sites": 3}}, "states_in_hse06": [{"charge": "+1", "sites_by_where_its_carriers_lie": {"on or beside the defect": 3, "some trapped elsewhere in the film": 3}, "sites_where_it_is_the_lowest_of_the_charges_tried_somewhere_in_the_gap": 6, "sites_by_unpaired_electrons": {"1": 6}, "sites_by_element_with_most_spin": {"O": 6}, "the_guests_spin_and_bonds_are_of": "the 3 of these sites with no carrier elsewhere", "spin_on_the_added_Ti_where_the_state_has_unpaired_electrons": {"mean": -0.03, "standard_deviation": 0.01, "sites": 3}, "bonds_of_the_added_Ti": {"O": {"mean_number": 6.3, "mean_length_angstrom": 2.03}}, "formation_energy_in_r2scan_ev": {"mean": 1.3, "standard_deviation": 0.48, "sites": 6}}, {"charge": "0", "sites_where_it_is_the_lowest_of_the_charges_tried_somewhere_in_the_gap": 6, "sites_by_unpaired_electrons": {"0": 6}, "bonds_of_the_added_Ti": {"O": {"mean_number": 6.3, "mean_length_angstrom": 2.04}}, "formation_energy_in_r2scan_ev": {"mean": 1.39, "standard_deviation": 0.38, "sites": 6}}, {"charge": "−1", "sites_by_where_its_carriers_lie": {"on or beside the defect": 6}, "sites_where_it_is_the_lowest_of_the_charges_tried_somewhere_in_the_gap": 6, "sites_by_unpaired_electrons": {"1": 6}, "sites_by_element_with_most_spin": {"Ti": 6}, "spin_on_the_added_Ti_where_the_state_has_unpaired_electrons": {"mean": 0.89, "standard_deviation": 0.01, "sites": 6}, "bonds_of_the_added_Ti": {"O": {"mean_number": 6.3, "mean_length_angstrom": 2.12}}, "formation_energy_in_r2scan_ev": {"mean": 4.5, "standard_deviation": 0.52, "sites": 6}}, {"charge": "−2", "sites_by_where_its_carriers_lie": {"on or beside the defect": 3, "some trapped elsewhere in the film": 3}, "sites_where_it_is_the_lowest_of_the_charges_tried_somewhere_in_the_gap": 6, "sites_by_unpaired_electrons": {"2": 6}, "sites_by_element_with_most_spin": {"Ti": 6}, "the_guests_spin_and_bonds_are_of": "the 3 of these sites with no carrier elsewhere", "spin_on_the_added_Ti_where_the_state_has_unpaired_electrons": {"mean": 1.63, "standard_deviation": 0.05, "sites": 3}, "bonds_of_the_added_Ti": {"O": {"mean_number": 6.7, "mean_length_angstrom": 2.23}}, "formation_energy_in_r2scan_ev": {"mean": 8.58, "standard_deviation": 0.67, "sites": 6}}], "film": {"cells": 6, "atoms_in_a_cell": {"Al": 20, "O": 70, "Zr": 20}, "atoms_of_all_its_cells_by_number_of_bonds_in_r2scan": {"Al": {"4": 47, "5": 56, "6": 17}, "O": {"2": 7, "3": 295, "4": 111, "5": 7}, "Zr": {"5": 6, "6": 38, "7": 58, "8": 18}}, "density_in_r2scan_rvv10_g_per_cm3": 4.6, "static_dielectric_constant_in_r2scan": 15.85, "electronic_dielectric_constant_in_r2scan": 3.96, "gap_in_hse06_ev": 5.27, "gap_in_r2scan_ev": 4.08, "cells_found_to_trap_one_hole_stably_with_nothing_added_in_hse06": "6 of 6", "level_of_that_hole_above_valence_edge_in_hse06_ev": {"mean": 0.92, "standard_deviation": 0.11, "sites": 6}, "cells_found_to_trap_one_electron_stably_with_nothing_added_in_hse06": "6 of 6", "level_of_that_electron_above_valence_edge_in_hse06_ev": {"mean": 4.69, "standard_deviation": 0.18, "sites": 6}}, "run_times": ["a batch of r²SCAN relaxations in our DFT code, 90 runs (110 atoms): 10 to 508 s each on 16 vCPUs (AMD EPYC, Intel Xeon).", "a batch of HSE06 relaxations in our DFT code, 41 runs (110 atoms): 37 to 1,091 s each on 16 vCPUs (AMD EPYC).", "a batch of HSE06 single points in our DFT code, 6 runs (110 atoms): 107 to 374 s each on 16 vCPUs (AMD EPYC)."]}